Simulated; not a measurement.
{"formula": "K2Li2HfSe4", "space_group": "C2/m", "property": "refractive index and optical absorption", "method": {"name": "r²SCAN by independent particles, moved to HSE06's gap, without excitons, local fields, phonons or spin–orbit coupling", "program": "dft", "known_error": "In our tests on 54 crystals with direct gaps over 1.2 eV, it missed the refractive index measured below the gap by 3% on average, while Abbe numbers were about a quarter too high, and absorption near the edge was often only half the measured."}, "notes": ["The onsets share the error of HSE06's gap. In our tests on 150 semiconductors to which it gave 1 to 4 eV, HSE06 missed the measured gap by 0.3 eV on average, and was up to about 1 eV too narrow in ionic ones.", "The remaining notes are on the crystal's structure and ground state.", "The gap in r²SCAN is typically 20 to 30% too narrow, by our tests."], "caution": "Some of these results are doubtful; see the notes after them.", "structure": {"cell": {"a": 14.968, "b": 4.03, "c": 7.707, "beta": 110.32}, "sites": [["K", "4i", 0.138, 0, 0.5616], ["Li", "4i", 0.3189, 0, 0.016], ["Hf", "2a", 0, 0, 0], ["Se", "4i", 0.1901, 0, 0.174], ["Se", "4i", 0.4863, 0, 0.2294]], "relaxed_in": "r²SCAN", "starting_structure": "a calculated one from the Alexandria database"}, "values": {"refractive_index_at_long_wavelengths": 2.34, "electronic_permittivity": 5.49, "refractive_index_at_589_nm": 2.66, "refractive_index_at_589_nm_by_polarisation": {"along c": 2.46, "perpendicular to the bc plane": 2.56, "along b": 2.95}, "birefringence_at_long_wavelengths": 0.182, "birefringence_at_589_nm": 0.486, "abbe_number": null, "onset_of_direct_absorption_at_1_per_μm_eV": 1.93, "onset_above_band_gap_eV": 0.07, "onset_of_direct_absorption_at_10_per_μm_eV": 3.27, "direct_absorption_at_589_nm_per_μm": 3.0, "efficiency_of_an_ideal_solar_cell_0.5_μm_thick_by_direct_absorption_percent": 22.8}, "ground_state": {"method": "r²SCAN", "program": "dft", "energy_above_hull_meV_per_atom": 0, "magnetic_order": "none"}, "notes_on_the_results": {"notes": ["Every transition is moved up by 0.46 eV, which makes the least direct gap 1.87 eV, as in HSE06. That is also its band gap.", "The transition across r²SCAN's least direct gap, at Γ, is weak: its Kane energy 2|p|²/m is 0.45 eV, as a mean over polarisations. The first transition at that point whose mean Kane energy is 1 eV or more lies 1.28 eV higher.", "Some polarisation reaches 1 per μm at 1.88 eV, and at 3.23 eV all of them do, a spread of 1.35 eV. The first polarisation lies along b and the last perpendicular to the bc plane, 90° apart.", "Up to 9 eV, the mean ε₂, smoothed by 0.1 eV, has peaks of 1.1 at 2.3 eV, 8.6 at 3.6 eV, 4.6 at 5.5 eV and 7.1 at 6.8 eV.", "Light of 589 nm lies above the direct gap, so the index there is the real part of a complex one, which we haven't tested and which can change fast with the wavelength. The mean index doesn't rise from 656 nm to 486, where it is 2.60 and 2.56, so it has no Abbe number.", "Sunlight (AM1.5G) offers 17.8 mA/cm² above the band gap of 1.87 eV, of which a film 500 nm thick on a mirror, with no reflection at its front, absorbs 15.8. With only the radiative loss of a perfect absorber with that gap, a film's efficiency would be 22.8%.", "Spin–orbit coupling, which is left out, narrows the least direct gap by 0.09 eV, and may move the onsets by as much."]}, "run_times": {"this_property": ["HSE06 single point with band energies (9 atoms, 80 k-points, bands at 3 k-points): 45 s on 16 vCPUs (Intel Xeon).", "r²SCAN single point with independent-particle optics (9 atoms, 80 k-points, 103 bands, k·p interpolation between the k-points): 1.8 min on 4 vCPUs (Intel Xeon).", "r²SCAN single point with independent-particle optics (9 atoms, 80 k-points, 1 k-point for the optics, 19 empty bands): 30 s on 4 vCPUs (Intel Xeon).", "Together these used 21 vCPU-minutes."]}}